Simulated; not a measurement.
{"formula": "La4Mg3Ni2", "space_group": "P2/m", "property": "relaxed structure and formation energy", "method": {"name": "r²SCAN", "program": "dft", "known_error": "On alloys and other crystals with few anions or none in our tests, it missed measured formation enthalpies by 0.05 eV per atom and volumes by 1.5% on average. Its competing phases and elements may have used one too. Put on one zero, their energies agreed within 0.13 meV per atom in nine of ten, but about one magnetic run in fifty ended in another state."}, "notes": ["A learned potential took the relaxation's first steps, and DFT finished it. No distortion of lower symmetry was looked for, except any that an order of spins or orbitals brings, so the crystal may be unstable against one.", "The hull is built from a list of measured and predicted phases of these elements, in the same method. Most of those were relaxed by a learned potential and then loosely by DFT, which in a few left the potential's cell as it was.", "In our tests the cohesive energies of 22 transition metals missed by 0.4 eV per atom on average, and a compound carries its elements' errors in proportion.", "The states at the Fermi level are averaged over about 0.1 eV.", "A label such as La1 counts that element's sites, in the structure's order.", "The formation energy is relative to double hcp La, hcp Mg and ferromagnetic fcc Ni.", "Our list of phases has no other structure of this formula, so none was compared."], "values": {"formation_energy_eV_per_atom": -0.203, "energy_above_hull_meV_per_atom": 0, "cohesive_energy_eV_per_atom": 3.55, "band_gap_eV": 0.0, "states_at_fermi_level_per_eV_per_atom": 0.96, "unenhanced_sommerfeld_coefficient_mJ_per_K2_per_mol_of_atoms": 2.25, "density_g_per_cm3": 5.08, "volume_Å3_per_atom": 27.08, "magnetic_order": "none", "dimensions_of_bonding": 3, "is_polar": false, "nearest_neighbours_Å": {"Ni–Ni": 2.55, "La–Ni": 2.78, "Mg–Ni": 3.09, "Mg–Mg": 3.15}, "neighbours": {"La1": "2 Ni at 2.78 Å (86° apart), 6 Mg (2 at 3.36, 2 at 3.49 and 2 at 3.57 Å) and 5 La at 3.55 to 3.87 Å", "La2": "4 Ni (2 at 2.96 and 2 at 3.06 Å), 6 Mg (2 at 3.55, 2 at 3.59 and 2 at 3.60 Å) and 5 La at 3.79 to 3.92 Å", "Mg1": "2 Ni at 3.09 Å and 8 La (4 at 3.36 and 4 at 3.55 Å)", "Mg2": "1 Mg at 3.15 Å, 1 Ni at 3.44 Å and 8 La at 3.49 to 3.60 Å", "Ni": "1 Ni at 2.55 Å, 6 La (2 at 2.78, 2 at 2.96 and 2 at 3.06 Å) and 2 Mg at 3.09 and 3.44 Å"}, "lowest_mixture_of_other_formulas": [{"formula": "La12MgNi6", "space_group": "Im-3", "share_of_atoms": 0.422, "formation_energy_eV_per_atom": -0.224, "structure_is_from": "Alexandria"}, {"formula": "LaMg3", "space_group": "Fm-3m", "share_of_atoms": 0.356, "formation_energy_eV_per_atom": -0.152, "structure_is_from": "the Materials Project"}, {"formula": "La2MgNi2", "space_group": "P4/mbm", "share_of_atoms": 0.222, "formation_energy_eV_per_atom": -0.248, "structure_is_from": "the Materials Project"}], "energy_above_that_mixture_meV_per_atom": 0}, "structure": {"cell": {"a": 7.934, "b": 3.788, "c": 8.626, "beta": 109.94}, "sites": [["La", "2m", 0.0948, 0, 0.7182], ["La", "2m", 0.3976, 0, 0.1775], ["Mg", "1b", 0, 0.5, 0], ["Mg", "2n", 0.2985, 0.5, 0.4913], ["Ni", "2n", 0.3389, 0.5, 0.901]], "relaxed_in": "r²SCAN", "before_relaxation": {"source": "a calculated one, made by putting other elements into a structure from the Materials Project or the Crystallography Open Database and relaxing it with the learned potential PET-OMat", "space_group": "P2/m", "cell": {"a": 7.857, "b": 3.843, "c": 8.614, "beta": 109.49}, "sites": [["La", "2m", 0.0925, 0, 0.7199], ["La", "2m", 0.3974, 0, 0.1783], ["Mg", "1b", 0, 0.5, 0], ["Mg", "2n", 0.2961, 0.5, 0.4965], ["Ni", "2n", 0.3359, 0.5, 0.9058]]}}, "notes_on_the_results": {"notes": ["The relaxed crystal is itself among the listed phases, one from OQMD.", "No lower state came from starting with parallel or opposed spins."]}, "run_times": {"relaxation_and_ground_state": ["The learned potential PET-OMat, first guess at the structure, which DFT may not use (9 atoms): 12 s on 4 vCPUs (AMD EPYC).", "r²SCAN single point, 3 runs (9 atoms): from 13 s (144 k-points, light settings) to 25 s (36 k-points, spin-polarised) on 4 vCPUs (AMD EPYC), summing to 56 s.", "r²SCAN single point, 14 runs: from 11 s (9 atoms, 144 k-points, spin-polarised, light settings) to 28 s (18 atoms, 72 k-points, spin-polarised, light settings) on 16 vCPUs (AMD EPYC), summing to 3.7 min.", "r²SCAN relaxation (9 atoms, 168 k-points, 5 steps): 21 s on 16 vCPUs (AMD EPYC).", "r²SCAN single point with band energies (9 atoms, 192 k-points, bands at 261 k-points): 21 s on 16 vCPUs (AMD EPYC).", "Together these used 75 vCPU-minutes."]}}